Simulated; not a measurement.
{"formula": "Ca2Ru2Si2B", "space_group": "C2/m", "property": "relaxed structure and formation energy", "method": {"name": "r²SCAN", "program": "dft", "known_error": "On alloys and other crystals with few anions or none in our tests, it missed measured formation enthalpies by 0.05 eV per atom and volumes by 1.5% on average. Its competing phases and elements may have used any of our builds. Put on one zero, their energies agreed within 0.13 meV per atom in nine of ten, but about one magnetic run in fifty ended in another state."}, "notes": ["A learned potential took the relaxation's first steps, and DFT finished it. No distortion of lower symmetry was looked for, except any that an order of spins or orbitals brings, so the crystal may be unstable against one.", "The hull is built from a list of measured and predicted phases of these elements, in the same method. Most of those were relaxed by a learned potential and then loosely by DFT, which in a few left the potential's cell as it was.", "In our tests the cohesive energies of 22 transition metals missed by 0.4 eV per atom on average, and a compound carries its elements' errors in proportion.", "The states at the Fermi level are averaged over about 0.1 eV.", "Our list of phases has no other structure of this formula, so none was compared."], "structure": {"cell": {"a": 10.861, "b": 4.197, "c": 7.192, "beta": 130.59}, "sites": [["Ca", "4i", 0.4303, 0, 0.1681], ["Ru", "4i", 0.2115, 0, 0.3237], ["Si", "4i", 0.159, 0, 0.5981], ["B", "2a", 0, 0, 0]], "relaxed_in": "r²SCAN", "before_relaxation": {"source": "a calculated one from the Alexandria database", "space_group": "C2/m", "cell": {"a": 10.891, "b": 4.215, "c": 7.214, "beta": 130.46}, "sites": [["Ca", "4i", 0.4294, 0, 0.166], ["Ru", "4i", 0.2121, 0, 0.3244], ["Si", "4i", 0.156, 0, 0.5965], ["B", "2a", 0, 0, 0]]}}, "values": {"formation_energy_eV_per_atom": -0.657, "energy_above_hull_meV_per_atom": 31, "cohesive_energy_eV_per_atom": 5.27, "band_gap_eV": 0.0, "states_at_fermi_level_per_eV_per_atom": 0.31, "unenhanced_sommerfeld_coefficient_mJ_per_K2_per_mol_of_atoms": 0.74, "density_g_per_cm3": 4.66, "volume_Å3_per_atom": 17.78, "magnetic_order": "none", "dimensions_of_bonding": 3, "is_polar": false, "nearest_neighbours_Å": {"Ru–B": 1.93, "Ru–Si": 2.38, "Ca–B": 2.76}, "neighbours": {"Ca": "2 B at 2.76 Å (99° apart), 5 Si (1 at 3.13, 2 at 3.18 and 2 at 3.21 Å) and 6 Ru at 3.16 to 3.49 Å [1 more Si at 3.60 Å]", "Ru": "1 B at 1.93 Å, 3 Si at 2.38 Å, 2 Ru at 2.96 Å and 6 Ca at 3.16 to 3.49 Å", "Si": "3 Ru at 2.38 Å, 1 Si at 2.75 Å and 5 Ca (1 at 3.13, 2 at 3.18 and 2 at 3.21 Å) [1 more Ca at 3.60 Å]", "B": "2 Ru at 1.93 Å (180° apart) and 4 Ca at 2.76 Å [BRu₂Ca₄ octahedron, uneven bonds, angles 81 to 99°]"}, "shortest_distances_of_other_pairs_Å": {"Ca–Ca": 3.59}, "lowest_mixture_of_other_formulas": [{"formula": "CaRuSi", "space_group": "P4/nmm", "share_of_atoms": 0.714, "formation_energy_eV_per_atom": -0.721, "structure_is_from": "OQMD"}, {"formula": "CaB6", "space_group": "Pm-3m", "share_of_atoms": 0.167, "formation_energy_eV_per_atom": -0.477, "structure_is_from": "the Materials Project"}, {"formula": "CaRu2Si2", "space_group": "I4/mmm", "share_of_atoms": 0.119, "formation_energy_eV_per_atom": -0.786, "structure_is_by_analogy": true}], "energy_above_that_mixture_meV_per_atom": 31}, "notes_on_the_results": {"notes": ["The formation energy is relative to fcc Ca, hcp Ru, diamond Si and α-rhombohedral B.", "No moments survive from a start with parallel spins."]}, "run_times": {"relaxation_and_ground_state": ["The learned potential PET-MAD, first guess at the structure, which DFT may not use (7 atoms): 17 s on 4 vCPUs (AMD EPYC).", "r²SCAN single point, 3 runs (7 atoms): from 6 s (288 k-points, light settings) to 14 s (288 k-points, spin-polarised, light settings) on 4 vCPUs (AMD EPYC), summing to 29 s.", "r²SCAN single point (7 atoms, 720 k-points): 8 s on 16 vCPUs (AMD EPYC).", "r²SCAN relaxation (7 atoms, 360 k-points, 6 steps): 9 s on 16 vCPUs (AMD EPYC).", "r²SCAN single point with band energies (7 atoms, 360 k-points, bands at 477 k-points): 9 s on 16 vCPUs (AMD EPYC).", "Together these used 10 vCPU-minutes."]}}